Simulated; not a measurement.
{"formula": "Ir2In3", "space_group": "P-3m1", "property": "electric field gradients and quadrupole couplings", "method": {"name": "r²SCAN", "program": "dft", "known_error": "These runs use's own PAW data, which differ from the ground state's."}, "notes": ["The gradients are for atoms at rest. Vzz is the tensor's principal value of largest size. A coupling is the size of eQVzz/h, for the isotope's tabulated quadrupole moment Q (Stone, IAEA, INDC(NDS)-0833, 2021). A site's number counts its element's sites in the structure's order.", "Spin–orbit coupling is left out, which can move the gradients at and beside Ir and In. In our tests it moved some heavy elements' by next to nothing, and Bi's in Bi₂Se₃ by over half."], "caution": "Some of these results are doubtful; see the notes after them.", "structure": {"cell": {"a": 4.509, "c": 5.517}, "sites": [["Ir", "2d", "1/3", "2/3", 0.1497], ["In", "1a", 0, 0, 0], ["In", "2d", "1/3", "2/3", 0.6435]], "relaxed_in": "r²SCAN", "starting_structure": "a calculated one from the Alexandria database"}, "values": {"sites": {"Ir": {"Vzz_1e21_V_per_m2": -2.9, "asymmetry": 0.0, "Vzz_axis": "along c (towards a neighbouring In)", "isotope": "191Ir", "quadrupole_coupling_size_MHz": 57.3, "highest_NQR_line_MHz": 28.7}, "In1": {"Vzz_1e21_V_per_m2": 20.2, "asymmetry": 0.0, "isotope": "115In", "quadrupole_coupling_size_MHz": 376, "highest_NQR_line_MHz": 62.7}, "In2": {"Vzz_1e21_V_per_m2": -13.9, "asymmetry": 0.0, "isotope": "115In", "quadrupole_coupling_size_MHz": 260, "highest_NQR_line_MHz": 43.3}}}, "ground_state": {"method": "r²SCAN", "program": "dft", "energy_above_hull_meV_per_atom": 24, "magnetic_order": "none"}, "notes_on_the_results": {"notes": ["By Löwdin's projections in the DFT code, Ir's d orbitals hold 8.26 electrons, and dxy + dx²−y² − (dxz + dyz)/2 − dz² is +0.02, with z along the axis of Vzz. These counts move charge from anions to cations, so they compare only between sites with like neighbours, and to about 0.03 electron. A positive imbalance makes Vzz more positive, but uneven p orbitals, which aren't counted, often outweigh it.", "The gradient at Ir is less sure than the known error says.", "At In1 and In2, a coarser mesh of k-points may change the gradient by up to a quarter, or by 0.04 × 10²¹ V/m² where it is small."]}, "run_times": {"this_property": ["r²SCAN single point with electric field gradients (5 atoms, 3,888 k-points): 49 s on 4 vCPUs (Intel Xeon).", "r²SCAN single point with electric field gradients on a coarser k-mesh as a check (5 atoms, 2,304 k-points): 13 s on 4 vCPUs (Intel Xeon).", "r²SCAN single point (5 atoms, 972 k-points): 12 s on 4 vCPUs (AMD EPYC).", "Together these used 4.9 vCPU-minutes."]}}